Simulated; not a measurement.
{"formula": "Dy5Co2B6", "space_group": "R-3m", "property": "Bader charges", "method": {"name": "r²SCAN, with Bader's analysis of the density", "program": "our DFT code", "known_error": "In our tests on ten compounds of lanthanides with 4f in the core, our DFT code's charge on the lanthanide was 0.03 to 0.08 e higher than VASP's, and no other element's differed by more."}, "notes": ["Sites are numbered by element in the order of the structure's list, and are given only where an element's atoms differ by 0.05 e or more.", "A Bader charge is not an oxidation state: in a salt it's usually smaller, and in an alloy it also counts how the atoms share the space.", "Our own script averages the atoms' charges, and gives any maximum of the density on a bond between two like atoms of a non-metal or metalloid to those atoms.", "Electrons between the atoms, as in an electride, count as an atom's unless the density has a maximum there.", "The remaining notes are on the crystal's structure and ground state.", "Dy is calculated as trivalent, with its 4f electrons held in the core, so their moment and levels are left out. Its PAW file is pslibrary's, regenerated with an added f projector that was set by agreement with VASP."], "structure": {"cell": {"a": 5.369, "c": 23.244}, "sites": [["Dy", "3a", 0, 0, 0], ["Dy", "6c", 0, 0, 0.2514], ["Dy", "6c", 0, 0, 0.4161], ["Co", "6c", 0, 0, 0.1202], ["B", "18g", 0.3319, 0, 0.5]], "relaxed_in": "r²SCAN", "starting_structure": "a calculated one from the Materials Project"}, "values": {"mean_charges_e": {"Dy": 1.0, "Co": -0.67, "B": -0.54}, "charges_of_unlike_sites_e": {"Dy1": 0.8, "Dy2": 1.03, "Dy3": 1.08}, "mean_basin_volumes_Å3": {"Dy": 21.1, "Co": 16.3, "B": 8.4}, "electrons_outside_the_atoms_per_formula_unit": 0.42}, "ground_state": {"method": "r²SCAN", "program": "our DFT code", "energy_above_hull_meV_per_atom": 0, "magnetic_order_without_4f_moments": "none"}, "notes_on_the_results": {"notes": ["The density has maxima away from the nuclei, whose 0.42 electrons per formula unit belong to no atom.", "The basins leave out 2% of the cell, where the density is under 0.001 electrons per bohr³ or belongs to no atom."]}, "run_times": {"this_property": ["Our DFT code, r²SCAN single point with Bader charges (13 atoms, 500 k-points): 44 s on 4 vCPUs (AMD EPYC)."]}}